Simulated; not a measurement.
{"formula": "Li3PdIn2O6", "space_group": "C2/m", "property": "magnetic ground state among collinear orders", "method": {"name": "r²SCAN", "program": "dft", "known_error": "On insulators without a U in our tests, it told rightly whether a magnet has a net moment or is an antiferromagnet in 124 of 135, missed measured ordered moments by 0.4 μB on average, and gave an order to 9 of 22 that really have none. Its competing phases and elements may have used any of our builds. Put on one zero, their energies agreed within 0.13 meV per atom in nine of ten, but about one magnetic run in fifty ended in another state."}, "notes": ["The moments are spins alone, and a site's is that within a sphere whose radius is about 0.4 of its atom's shortest bond.", "A label such as O2 counts that element's sites, in the structure's order."], "caution": "Some of these results are doubtful; see the notes after them.", "values": {"magnetic_order": "antiferromagnetic", "kind_of_order_is_decided_in_this_method": true, "net_moment_μB_per_formula_unit": 0.0, "site_moments_μB": {"Pd": [0.54, -0.54], "O2": [0.1, -0.1]}, "list_of_orders": [{"order": "the ground state's order (spins opposed in none of the Pd–Pd pairs at 5.21 Å, all at 5.39 Å and half at 5.46 Å)", "energy_meV_per_magnetic_atom": -6.8}, {"order": "spins opposed in all of the Pd–Pd pairs at 5.21 Å, none at 5.39 Å and none at 5.46 Å", "energy_meV_per_magnetic_atom": -6.8}, {"order": "spins opposed in all of the Pd–Pd pairs at 5.21 Å, none at 5.39 Å and all at 5.46 Å", "energy_meV_per_magnetic_atom": -6.0}, {"order": "spins opposed in all of the Pd–Pd pairs at 5.21 Å, all at 5.39 Å and half at 5.46 Å", "energy_meV_per_magnetic_atom": -1.2}, {"order": "parallel spins", "energy_meV_per_magnetic_atom": 0}]}, "structure": {"cell": {"a": 5.394, "b": 9.506, "c": 5.211, "beta": 108.7}, "sites": [["Li", "2a", 0, 0, 0], ["Li", "4g", 0, 0.3449, 0], ["Pd", "2d", 0, 0.5, 0.5], ["In", "4h", 0, 0.1697, 0.5], ["O", "4i", 0.2591, 0, 0.7293], ["O", "8j", 0.2471, 0.3345, 0.7469]], "relaxed_in": "r²SCAN", "starting_structure": "a calculated one from the Alexandria database"}, "ground_state": {"method": "r²SCAN", "program": "dft", "energy_above_hull_meV_per_atom": 80}, "notes_on_the_results": {"notes": ["By their coarse meshes of k-points, the list's energies can be several meV off.", "Spins are parallel out to 5.21 Å, and opposed in all of the Pd–Pd pairs at 5.39 Å and in half at 5.46 Å. The spins form alternating (110) layers, 4.5 Å apart.", "This is the lowest state found from seven collinear starts. The list's distances and energies, per Pd, are from rougher runs with fewer k-points, on the structure relaxed from parallel spins. With the full k-points, and relaxed only where that promised a gain, this state lies 6.8 meV per Pd below parallel spins. Relaxing this order promised next to no gain, so its structure is the one to which the parallel start relaxed. The list leaves out further states, from −0.9 up.", "Without a U, the gap in r²SCAN of a compound with moments on an open d shell can be several times too narrow."]}}